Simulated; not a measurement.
{"material": "amorphous Zr₉₁Hf₉ oxide", "nominal_atomic_percent": {"Hf": 3.0, "O": 66.67, "Zr": 30.33}, "how_its_cells_were_made": "The learned potential PET-MAD-S 1.6 cooled 6 melts of about 99 atoms (starting temperature 3600 to 4200 K) at 78 to 280 K/ps, with its pressure corrected to DFT's, to 45% of their starting temperature, and then to 300 K in a few ps. VASP, in r²SCAN+rVV10 without spin, then relaxed each glass's atoms and volume at 0 K. Springs kept the hot anions from pairing. So fast a quench leaves more disorder than a real glass has, and the composition may really crystallise or unmix.", "cells": 6, "density": {"method": "The volume that VASP's r²SCAN+rVV10 gave after the learned potential's quench.", "known_error": "It was 4% from the measured density (root mean square) in 45 oxide glasses and dense films.", "g_per_cm3": 5.95}, "thermal_conductivity": {"method": "Calculated by the harmonic theory of Allen and Feldman, in r²SCAN+rVV10 without spin, by our plane-wave PAW DFT code. That relaxed each cell's atoms again at its volume, to 0.003 eV/Å, and found its force constants by perturbation theory, at 500 eV and Γ. They were interpolated to 4×4×4 wavevectors, with the long-ranged forces of the Born charges. A mode's diffusivity sums its couplings to the others by the heat flux, and we gave that sum's delta function a Gaussian's standard deviation of 1.1 to 1.2 meV, which is four spacings of the lower half of the modes. The modes have Bose–Einstein statistics, and the structure is frozen at every temperature. Anharmonicity, the long free paths of sound waves, any electrons' heat and a film's interfaces are left out.", "known_error": "It usually reads low, and it failed its check on films. For about 55 bulk oxide glasses at room temperature, it gave a median 0.8 of the measured value, and 0.65 to 1.1 for eight in ten. About a quarter of those were measured as diffusivities, which we multiplied by our own heat capacities. For 19 oxide and nitride films the median was 0.8 too, but that range was 0.5 to 1.6, and it predicted the changes between one laboratory's films no better than assuming none. In–Zn and In–Ga–Zn oxides read 0.45 to 0.75, and no oxide of Hf or Zr could be checked. Other temperatures are nearly unchecked, and the cold values can be much lower still, as Si₃N₄'s was at 100 K.", "numerical_tests": "In tests on three to fourteen oxide cells each, other k-points, a higher cutoff or HSE06 moved the value at 300 K by under 2%. Twice the atoms moved Al₂O₃'s by 2%, and SiO₂'s by −1 ± 8%. VASP's force constants, with our own sum, agreed within 3% in two cells.", "cautions": ["Some of these results are doubtful; see the notes after them."], "at_300_k_w_per_m_k": 1.06, "its_standard_error_over_the_cells": 0.02, "by_cell_at_300_k_w_per_m_k": {"1": 1.09, "2": 1.07, "3": 1.09, "4": 1.09, "5": 1.01, "6": 0.984}, "thermal_diffusivity_at_300_k_mm2_per_s": 0.41, "by_temperature_w_per_m_k": {"100 K": 0.494, "150 K": 0.715, "200 K": 0.872, "250 K": 0.981, "300 K": 1.06, "400 K": 1.15, "500 K": 1.2, "600 K": 1.23}, "notes_on_the_results": {"cautions": ["In cell 1, the Bragg reflections are near or over our limit for a glass, so there may be some crystalline order.", "In cell 5, some interpolated modes away from Γ are imaginary, and are left out."]}}, "minimum_thermal_conductivity": {"method": "Cahill and Pohl's formula, for comparison, with the speeds of sound from Voigt's averages of VASP's r²SCAN+rVV10 elastic constants. For those a learned potential proposed how the ions follow a strain.", "known_error": "For about 75 oxides and nitrides, the value at 300 K was a median 1.0 times the measured one, and 0.7 to 1.6 for eight in ten. Such cells' Young's moduli average about a fifth under the measured ones, so the speeds are probably a tenth low.", "longitudinal_and_transverse_speeds_km_per_s": [6.03, 3.13], "at_300_k_w_per_m_k": 1.1, "at_high_temperature_w_per_m_k": 1.3}, "thermodynamics": {"method": "Our harmonic sums over the same r²SCAN+rVV10 modes of our DFT code, at constant volume.", "known_error": "They weren't checked against measurements. They leave out anharmonicity, expansion, the glass transition and the configurational entropy.", "heat_capacity_j_per_g_k": {"100 K": 0.165, "150 K": 0.262, "200 K": 0.338, "250 K": 0.393, "300 K": 0.433, "400 K": 0.483, "500 K": 0.511, "600 K": 0.528}, "vibrational_entropy_at_300_k_j_per_k_and_mole_of_atoms": 18.7, "zero_point_energy_mev_per_atom": 68.2}, "vibrations": {"method": "Our sums over the same harmonic r²SCAN+rVV10 modes and Allen–Feldman diffusivities of our DFT code, with the cells pooled. A participation ratio is 1 where all atoms share a mode's energy equally.", "known_error": "They weren't checked against measurements. In four cells of various glasses, VASP's wavenumbers agreed within about 5 cm⁻¹ (root mean square). So small a cell describes the lowest band poorly, and overstates a localised mode's participation ratio.", "columns": ["per cent of the modes", "their mean diffusivity in mm²/s", "per cent of the conductivity at 300 K", "their mean participation ratio at Γ", "per cent of the infrared intensity at Γ, by the Born charges of every cell"], "by_wavenumber_per_cm": {"0 to 50": [1.1, 1.189, 4.0, 0.2, 0.1], "50 to 100": [5.2, 0.636, 10.4, 0.24, 0.7], "100 to 150": [8.6, 0.508, 13.6, 0.29, 1.8], "150 to 200": [9.0, 0.488, 13.3, 0.37, 3.7], "200 to 250": [9.0, 0.441, 11.5, 0.42, 7.8], "250 to 300": [9.2, 0.392, 10.0, 0.45, 13.6], "300 to 350": [8.6, 0.345, 7.8, 0.46, 15.9], "350 to 400": [7.9, 0.344, 6.7, 0.42, 16.0], "400 to 450": [7.9, 0.353, 6.4, 0.41, 13.0], "450 to 500": [7.7, 0.326, 5.3, 0.38, 10.5], "500 to 550": [7.1, 0.292, 4.1, 0.35, 7.3], "550 to 600": [5.8, 0.267, 2.7, 0.32, 4.4], "600 to 650": [2.7, 0.212, 0.9, 0.29, 1.5], "650 to 700": [3.7, 0.272, 1.4, 0.31, 1.4], "700 to 750": [3.7, 0.264, 1.3, 0.24, 1.1], "750 to 800": [2.3, 0.162, 0.4, 0.14, 0.9], "800 to 850": [0.7, 0.075, 0.0, 0.05, 0.4]}}, "dielectric_response": {"method": "Perturbation theory in r²SCAN+rVV10 by our DFT code, on a shifted 2×2×2 mesh, with the ions' part from the harmonic modes at Γ. One soft mode can dominate that part in a cell, so these are medians over every cell.", "known_error": "These weren't themselves checked against measurements. In 356 oxide cells both constants were a median 2% above those of a method in VASP, whose static constant erred by about 25% against measured oxides. That one was 1.6 to 1.8 times too high for five of nine films with much La or Zr, and only 0.4 to 0.6 of the four highest measured constants, those of Nb₂O₅, SrTa₂O₆, LaLuO₃ and a bismuth borate.", "electronic_dielectric_constant": 4.81, "static_dielectric_constant": 24.1, "mean_born_charges_e": {"Hf": 5.16, "O": -2.61, "Zr": 5.22}}, "notes_on_the_results": {"remarks": ["1 of the 6 melts showed Bragg peaks at first, and ended amorphous only when cooled again, faster."]}, "run_times": ["r²SCAN+rVV10 relaxation, perturbation theory with a field and Allen–Feldman sums in our DFT code, 6 runs (99 atoms): 503 to 696 s each on 16 vCPUs (AMD EPYC)."]}